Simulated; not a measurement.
{"step": "AlCl3* → AlCl2* + Cl*", "covered_by": "iPr-amd*, 2 in the cell, or 1.2 a nm²", "abbreviations": {"iPr-amd": "N,N'-diisopropylacetamidinate, C8H17N2"}, "face": "NiAl(110)", "about": "Part of a network of reactions for the thermal atomic layer deposition of NiAl on itself. The slab was cut from the crystal at rev-vdW-DF2's lattice (a = 2.881 Å), and is 6.2 Å thick, with its lowest 50% of atoms held and Al and Ni outermost. In rev-vdW-DF2 it had the lowest surface energy of 8 endings of 5 low-index faces that aren't polar, each in its smallest cell, at chemical potentials midway between those of the film's equilibria with its two neighbouring solids. In rev-vdW-DF2's tests of this slab with Cl, CO and an adatom, a finer k-mesh than the energies' moved an energy of adsorption by up to 0.02 eV (1.2%), a wider cell (where the site was the same) by 0.01 eV (1.1%), and more held layers by 0.04 eV (2.9%), where the percentages are of those energies' mean size.", "method": "Plane-wave PAW DFT in our DFT code. rev-vdW-DF2 made the structures and vibrations, from starts that learned potentials proposed, and r²SCAN+rVV10, optB88-vdW and RPBE are single points on those structures. optB88-vdW is close kin to rev-vdW-DF2, so their agreement shows little. RPBE has no dispersion, so it binds large fragments too weakly, to the slab and to each other. A star marks what is adsorbed. Energies are electronic, with no zero-point energy unless they say so. PET-MAD ran with D3 dispersion. The slab is Al56Ni56, with its lowest 56 atoms held, in a cell of 1.64 nm² by 25 Å, with a dipole correction. Its k-mesh is 2×2 shifted for structures and 3×3 for energies, which are extrapolated from a Gaussian smearing of 0.2 eV. Each energy had a search for lower electronic states. rev-vdW-DF2's also tested for a magnet, and the other methods have spin only where it found one. In a bond or a structure the slab's atoms are marked (s) and the layer's (l), and z is from the slab's highest atom under the layer alone. Atoms count as bonded within 1.22 times the sum of their covalent radii plus 0.1 Å, and hollows of different stacking aren't told apart. Wavenumbers are with the slab held still, so by the reduced mass the stretch of a bond to one of its atoms is too low, by up to about half where that atom is much the lighter. The layer is held still too, so the stretch of a heavy atom's bond to one of its light atoms can be several times too low. The layer's copies are spectators, and whatever the equation names is added to them. Every structure has that same count, which stay whole on the slab but are arranged anew, and its energy is taken against the layer alone, as its own search arranged it, which needn't be the lowest way. What is added can squeeze the spectators into the rest of a small cell, which can cost more than on a wide face at this coverage. Only a metal atom that is added, bare or in a complex, may bond to spectators, and not if one of its ligands is their like. Any other bond to one counts as another species, and so as another step. Whether such a layer would form, or last at a process's temperature, isn't tested here. Each reactant and product is at its lowest found, in a cell of its own with the whole layer. But AlCl3* was sought by landing the free molecule, so a lower form may lie behind a barrier. A path may pass through such a form, and the values still count from the given one.", "the_layer_alone_in_rev-vdW-DF2": {"copies_by_their_bonds": {"N to 1 Al (×2)": 2}}, "search": "The learned potential PET-MAD began 18 scans and 40 guesses with the bonds half made, tried tops in 80 further arrangements of the spectators, and refined the lowest. DFT tried 3 of its lowest paths, and a lower one may exist. Moves between sites, of the spectators too, are taken to be faster than the step.", "known_errors": ["Against 15 barriers of small molecules on Ru, Rh, Ir and NiAl, derived from measurements (three are those of functionals that match molecular beams, one of them RPBE), the mean absolute error was 0.41 eV (46% of the mean size) in rev-vdW-DF2, 0.50 (55%) in r²SCAN+rVV10, 0.35 (39%) in optB88-vdW and 0.16 (18%) in RPBE. On average rev-vdW-DF2 put the 7 from the gas 0.56 eV (77%) too low, the 5 splittings on the surface 0.29 eV (31%) too low and the 3 recombinations 0.28 eV (22%) too high. In rev-vdW-DF2, 29 differences between them of over 0.2 eV (0.87 on average) were 58% off, and 86% had the right sign. So rev-vdW-DF2 missed our pass mark (0.2 eV and 25%, with differences under 50% off and 85% right in sign). RPBE met it. Trends between faces are barely tested. No measured case had a halogen, a precursor or a large ligand, or was on Mo or a silicide.", "In all 26 whole reactions that were checked against tabulated enthalpies (of metal halides, carbonyls and RuO₄), all four methods put the way from the gaseous precursor to the film too far uphill, by a mean 1.6 to 1.9 eV a molecule (47% to 57% of the mean size). Their spread doesn't show this error, and how it's shared among the steps is unknown.", "That check is of clean faces. Among spectators only two values were checked, water's binding among O on Ru and CO's barrier to burning among O on Rh (with 0.44 of a layer, against the measured 0.5), and the mean absolute error was 0.18 eV (20% of the mean size) in rev-vdW-DF2, 0.33 (37%) in r²SCAN+rVV10, 0.18 (21%) in optB88-vdW and 0.27 (30%) in RPBE. These are too few for a pass.", "A lower arrangement may exist. A fragment that is no step's reactant has seldom had such a start.", "Of 161 random states and tops on covered faces, a search twice as long from another seed found one lower by over 0.1 eV for 29 (18%), by 1.12 eV at most, and only a higher one for 25. It found one for 1 of the 2 that had none.", "In 14 random cases with no spin in the narrower cells, VASP's r²SCAN+rVV10 gave the saddles' heights over their two ends within 0.008 eV of this program's on average (1.0% of their mean size), and 0.04 eV at worst."], "outcome": "The top is a saddle that was converged on DFT's forces, with a negative curvature along its mode. DFT relaxations from its two sides gave the structures before and after it. Those could stop at 0.05 eV/Å, so either may be a shelf and no true minimum.", "top_above_the_reactants_eV": {"covered": {"rev-vdW-DF2": 0.45, "r²SCAN+rVV10": 0.54, "optB88-vdW": 0.42, "RPBE": 0.17, "range": "0.37 eV, 94% of their mean size (0.12 eV without RPBE)"}, "clean": {"rev-vdW-DF2": 0.35, "r²SCAN+rVV10": 0.31, "optB88-vdW": 0.4, "RPBE": 0.47}}, "top_above_the_free_molecule_eV": {"covered": {"rev-vdW-DF2": -1.14, "r²SCAN+rVV10": -1.35, "optB88-vdW": -1.19, "RPBE": 0.5, "range": "1.85 eV, 177% of their mean size (0.21 eV without RPBE)", "signs": "differ, but only by RPBE's"}, "clean": {"rev-vdW-DF2": -1.34, "r²SCAN+rVV10": -1.52, "optB88-vdW": -1.33, "RPBE": -0.32}}, "rise_of_the_top_from_the_clean_face_eV": {"rev-vdW-DF2": 0.19, "r²SCAN+rVV10": 0.17, "optB88-vdW": 0.14, "RPBE": 0.81, "range": "0.67 eV, 205% of their mean size (0.05 eV without RPBE)", "signs": "agree"}, "entrance": "PET-MAD pressed the molecule through the layer onto the slab and lifted it off in several ways, and DFT relaxed only the highest point of the lowest one or two, with the height of its centre held and springs that keep its bonds from stretching far, which can raise it. A point whose layer then moved by over 0.8 Å is passed over, so the easiest way in may be lower. It lay 7.1 Å from the slab, and at -0.19 eV against the free molecule in rev-vdW-DF2. So no clear barrier over the gas was seen, but the potential may hide one further in. The layer moved by up to 0.6 Å in that relaxation, so a point further in may lie higher.", "rates": {"about": "By transition-state theory, at kT/h over the highest in free energy of the top and the two sides, with no tunnelling, diffusion or count of equivalent paths. Where two fragments meet, a constant is per site, and is to be multiplied by both coverages. The adsorbate's atoms vibrate harmonically on a rigid slab, with imaginary modes and those under 50 cm⁻¹ raised to that, which understates the entropy of what is loosely bound. They leave out the layer's own vibrations and the entropy of its arrangements. The products apart have no energy here, so no rise to them is counted.", "°C": [200, 300, 400], "forward": {"rev-vdW-DF2_zero_point_change_to_the_top_eV": -0.01, "rev-vdW-DF2_prefactor_over_the_top_at_300_°C_per_s": "4.4e+12", "log10_rate_constant_per_s": {"rev-vdW-DF2": [7.9, 8.8, 9.4], "r²SCAN+rVV10": [7.0, 8.0, 8.7], "optB88-vdW": [8.3, 9.1, 9.6], "RPBE": [10.9, 11.2, 11.5], "range": [3.9, 3.2, 2.8], "range_without_RPBE": [1.3, 1.1, 0.9]}}, "from_the_gas": {"about": "Of an ideal gas that is trapped at every collision, and then either leaves or takes this step, on 15 sites a nm². It assumes a free way to where the path begins, which may be a ready hole in the layer, so the real chance may be orders of magnitude lower.", "collisions_per_site_and_s_at_10_Pa": [7000.0, 6400.0, 5900.0], "log10_chance_per_collision_if_the_way_in_is_free": {"rev-vdW-DF2": [0.0, 0.0, 0.0], "r²SCAN+rVV10": [0.0, 0.0, 0.0], "optB88-vdW": [0.0, 0.0, 0.0], "RPBE": [-9.7, -8.6, -7.8], "range": [9.7, 8.6, 7.8], "range_without_RPBE": [0.0, 0.0, 0.0]}}}, "in_rev-vdW-DF2": {"apart": {"AlCl3*": "Al to 2 Al and 1 Ni; Cl to 1 Al (×2)"}, "along_the_path": {"before": {"eV_against_the_top_on_the_structures_mesh": -0.17, "parting_Al1–Cl2_Å": 2.25, "bonded": "Al to 2 Al and 1 Ni; Cl to 1 Ni; Cl to 1 Al"}, "top": {"eV_against_the_top_on_the_structures_mesh": 0.0, "parting_Al1–Cl2_Å": 2.7, "bonded": "Al to 2 Al and 2 Ni; Cl to 1 Al and 1 Ni"}, "after": {"eV_against_the_top_on_the_structures_mesh": -0.27, "parting_Al1–Cl2_Å": 4.89, "bonded": "Al to 2 Al and 2 Ni; Cl to 2 Al and 1 Ni"}}, "at_the_top": {"bonds_to_the_slab_Å": {"Al1–Ni(s)": [2.37, 2.66], "Al1–Al(s)": [2.93, 2.96], "Cl2–Ni(s)": [2.43], "Cl2–Al(s)": [2.49]}, "own_bonds_Å": {"Al1–Cl2": 2.7, "Al1–Cl3": 2.17, "Al1–Cl4": 2.17}, "bader_charge_e": -0.41, "bader_charges_e": {"Al1": 1.96, "Cl2": -0.74, "Cl3": -0.82, "Cl4": -0.82}, "work_function_eV": {"the_layer_alone": 3.48, "with_it": 3.98}, "wavenumbers_cm-1": "64i 33 60 78 93 101 124 132 192 223 428 462", "to_the_nearest_spectators_Å": ["Cl2–H(l) 2.72", "Cl2–H(l) 2.74"], "structure_Å": "Al1 0.00 0.00 1.73; Cl2 2.52 0.96 1.75; Cl3 -0.86 1.62 2.89; Cl4 0.47 -1.61 3.10; Al(s) -1.01 1.98 -0.24; Al(s) 1.40 -1.52 -0.35; Ni(s) 1.30 1.05 -0.35; Ni(s) -0.91 -0.55 -0.39; Al(s) 3.80 0.21 -0.26; H(l) 3.45 -0.95 3.45; H(l) 1.48 3.44 2.22"}}, "notes": ["Some of the clean face's values are from a cell of another width.", "In RPBE the reactant lies above the free molecule at this structure, so barriers and rates from that state mean little there."], "run_times": ["a search for a fragment's layers with the learned potential PET-MAD (274 atoms): 4,321 s on 16 vCPUs (AMD EPYC).", "anneals by molecular dynamics, and relaxations with a learned potential, and not DFT (166 atoms): 145 s on one shared H100.", "relaxations with a learned potential, and not DFT (166 atoms): 3 s on one shared H100.", "rev-vdW-DF2 relaxation of a slab in our DFT code, 4 runs (166 atoms): 204 to 1,444 s each on 16 vCPUs (AMD EPYC, Intel Xeon).", "rev-vdW-DF2 single point on a slab in our DFT code, with a search for lower electronic states, 4 runs (166 to 170 atoms): 44 to 1,193 s each on 16 vCPUs (AMD EPYC, Intel Xeon).", "a search for a fragment's poses with the learned potential PET-MAD (116 atoms): 1,309 s on 16 vCPUs (Intel Xeon).", "a search for a step's saddles with the learned potential PET-MAD, 2 runs (116 to 170 atoms): 1,038 to 2,306 s each on 16 vCPUs (Intel Xeon).", "a search for a fragment's poses among spectators with the learned potential PET-MAD (170 atoms): 2,045 s on 16 vCPUs (Intel Xeon).", "rev-vdW-DF2 search for a saddle and its ends in our DFT code, with the learned potential PET-MAD choosing the steps (170 atoms): 1,829 s on 16 vCPUs (AMD EPYC).", "r²SCAN+rVV10 single point on a slab in our DFT code, with a search for lower electronic states, 2 runs (166 to 170 atoms): 416 to 839 s each on 16 vCPUs (Intel Xeon).", "optB88-vdW single point on a slab in our DFT code, with a search for lower electronic states, 2 runs (166 to 170 atoms): 57 to 111 s each on 16 vCPUs (AMD EPYC, Intel Xeon).", "RPBE single point on a slab in our DFT code, with a search for lower electronic states, 2 runs (166 to 170 atoms): 125 to 177 s each on 16 vCPUs (Intel Xeon).", "rev-vdW-DF2 force constants of an adsorbate by finite differences in our DFT code (170 atoms): 538 s on 16 vCPUs (AMD EPYC)."]}